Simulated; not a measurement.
{"formula": "Nb3V4W2", "space_group": "P-3m1", "property": "electric field gradients and quadrupole couplings", "method": {"name": "r²SCAN", "program": "dft", "known_error": "In our tests on 74 crystals, none a known magnet or with a U, 83 quadrupole couplings lay typically 10% from the measured ones, but small ones can be far off, and in four salts with nearly degenerate d orbitals Fe's Mössbauer splittings were mostly 1.6 to 3 times too large."}, "notes": ["The gradients are for atoms at rest. Vzz is the tensor's principal value of largest size. A coupling is the size of eQVzz/h, for the isotope's tabulated quadrupole moment Q (Stone, IAEA, INDC(NDS)-0833, 2021). A site's number counts its element's sites in the structure's order.", "Spin–orbit coupling is left out, which can move the gradients at and beside W. In our tests it moved some heavy elements' by next to nothing, and Bi's in Bi₂Se₃ by over half.", "We haven't compared a gradient at W with measurement, so the known error doesn't cover it.", "The gradients are those of the magnetic state, whose order, uneven filling of the orbitals or slight distortion can give a site a gradient or an asymmetry that the structure's symmetry forbids. Where it makes a site's atoms differ, the largest is given. An NQR line leaves out the hyperfine field of that order, which would split it."], "caution": "Some of these results are doubtful; see the notes after them.", "structure": {"cell": {"a": 4.433, "c": 8.122}, "sites": [["Nb", "1a", 0, 0, 0], ["Nb", "2d", "1/3", "2/3", 0.4389], ["V", "2c", 0, 0, 0.3273], ["V", "2d", "1/3", "2/3", 0.1095], ["W", "2d", "1/3", "2/3", 0.7854]], "relaxed_in": "r²SCAN", "starting_structure": "a calculated one from the Alexandria database"}, "values": {"sites": {"Nb1": {"Vzz_1e21_V_per_m2": 2.72, "asymmetry": 0.09, "Vzz_axis": "along c (towards a neighbouring V)", "isotope": "93Nb", "quadrupole_coupling_size_MHz": 21.1, "highest_NQR_line_MHz": 3.51}, "Nb2": {"Vzz_1e21_V_per_m2": -3.52, "asymmetry": 0.09, "Vzz_axis": "along c (along its bonds to V and W)", "isotope": "93Nb", "quadrupole_coupling_size_MHz": 27.2, "highest_NQR_line_MHz": 4.53}, "V1": {"Vzz_1e21_V_per_m2": 0.49, "asymmetry": 0.02, "isotope": "51V", "quadrupole_coupling_size_MHz": 0.615, "highest_NQR_line_MHz": 0.132}, "V2": {"Vzz_1e21_V_per_m2": 0.48, "asymmetry": 0.03, "isotope": "51V", "quadrupole_coupling_size_MHz": 0.607, "highest_NQR_line_MHz": 0.13}, "W": {"Vzz_1e21_V_per_m2": 3.24, "asymmetry": 0.1}}}, "ground_state": {"method": "r²SCAN", "program": "dft", "energy_above_hull_meV_per_atom": 96, "magnetic_order": "antiferromagnetic", "kind_of_order_is_decided_in_this_method": false}, "notes_on_the_results": {"notes": ["By Löwdin's projections, Nb1's d orbitals hold 4.49 electrons, and dxy + dx²−y² − (dxz + dyz)/2 − dz² is −0.04, with z along the axis of Vzz; Nb2's d orbitals hold 4.52 electrons, and dxy + dx²−y² − (dxz + dyz)/2 − dz² is +0.03, with z along the axis of Vzz. These counts move charge from anions to cations, so they compare only between sites with like neighbours, and to about 0.03 electron. A positive imbalance makes Vzz more positive, but uneven p orbitals, which aren't counted, often outweigh it.", "At V1, V2 and W, a coarser mesh of k-points may change the gradient by up to a quarter, or by 0.04 × 10²¹ V/m² where it is small.", "The remaining notes are on the crystal's structure and ground state.", "The magnetic order is undecided, since the lowest states are too close to rank with confidence. DFT often gives a metal weak moments that the real one lacks, so this one's may not be real."]}, "run_times": {"this_property": ["r²SCAN single point with electric field gradients, 2 runs (18 atoms, spin-polarised): 61 s (320 k-points) and 2.5 min (660 k-points) on 16 vCPUs (AMD EPYC).", "r²SCAN single point (18 atoms, 432 k-points, spin-polarised): 4.0 min on 16 vCPUs (Intel Xeon).", "Together these used 2.0 vCPU-hours."]}}